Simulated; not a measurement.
{"formula": "AgPSe2", "space_group": "P2_12_12_1", "property": "Bader charges", "method": {"name": "r²SCAN+rVV10, with Bader's analysis of the density", "program": "our DFT code", "known_error": "In our tests on over 100 crystals, our DFT code's and VASP's mean charges of an element differed by 0.01 e in the median, and by about 0.3 e at most, in perchlorates, where our DFT code's match a calculation with all the electrons."}, "notes": ["Sites are numbered by element in the order of the structure's list, and are given only where an element's atoms differ by 0.05 e or more.", "A Bader charge is not an oxidation state: in a salt it's usually smaller, and in an alloy it also counts how the atoms share the space.", "Our own script averages the atoms' charges, and gives any maximum of the density on a bond between two like atoms of a non-metal or metalloid to those atoms.", "The remaining notes are on the crystal's structure and ground state.", "r²SCAN+rVV10 puts Cu's and Ag's filled d levels too high, so such a compound's gap is typically 0.6 to 1.1 eV too narrow, and can close."], "caution": "The crystal's structure or ground state is in some doubt; see the notes after the results.", "structure": {"cell": {"a": 4.744, "b": 6.946, "c": 12.394}, "sites": [["Ag", "4a", 0.0852, 0.0732, 0.3229], ["P", "4a", -0.0296, 0.8025, 0.6015], ["Se", "4a", 0.1618, 0.047, 1.0067], ["Se", "4a", 0.1666, 0.632, 0.7378]], "relaxed_in": "r²SCAN+rVV10", "starting_structure": "a calculated one from the Alexandria database"}, "values": {"mean_charges_e": {"Ag": 0.32, "P": 0.37, "Se": -0.35}, "charges_of_unlike_sites_e": {"Se1": -0.28, "Se2": -0.41}, "mean_basin_volumes_Å3": {"Ag": 24.8, "P": 19.0, "Se": 29.1}}, "ground_state": {"method": "r²SCAN+rVV10", "program": "our DFT code", "energy_above_hull_meV_per_atom": 117, "magnetic_order": "none"}, "notes_on_the_results": {"notes": ["The remaining notes are on the crystal's structure and ground state.", "The crystal's relaxation moved far from the starting structure."]}, "run_times": {"this_property": ["Our DFT code, r²SCAN+rVV10 single point with Bader charges (16 atoms, 96 k-points): 24 s on 16 vCPUs (AMD EPYC)."]}}